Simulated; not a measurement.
{"formula": "Fe3NiRh6", "space_group": "P2_1/m", "property": "orbital make-up of the electronic states", "method": {"name": "r²SCAN, with Löwdin's projections of the states", "program": "our DFT code", "known_error": "In our tests on 61 crystals, our DFT code and VASP agreed within 0.05 eV on a centre and 1 point on a share nine times in ten, but another choice of orbitals often changes a share by 10 to 60% of itself, and typically moves a centre by 0.1 eV, or by 0.3 for an early metal's d and 0.7 for a metal's p."}, "notes": ["Our DFT code projects the states on free atoms' orbitals, made orthogonal by Löwdin's method, and our own script averages over energy, so counts and shares are approximate.", "A shell's centre is the mean energy of the middle 80% of its filled states, over all its element's atoms, and its marks are the means around their 10% and 90% points. Its count includes its share of the bonds, so a formally empty shell has one too.", "Energies are from the Fermi level, and states are counted down to −12 eV. A shell may have gaps between its marks, so its centre is a mean and needn't be a level. Weight in a distant band can pull a mark far out, and the centre too.", "Densities of states are of both spins, and are converged to about 5%, except beside narrow peaks and in dips. Those at the Fermi level are averaged over about 0.1 eV, so beside a steep edge they take in its tail.", "The rest of the states lies in shells that aren't named, such as most elements' outer s, or in no orbital, as between the atoms. Most metals' empty p shells aren't projected on, so their neighbours' counts and shares take in part of that weight.", "The remaining notes are on the crystal's structure and ground state.", "r²SCAN puts the magnetic metals Cr, Fe and Co too low in energy beside many of their compounds, so one that has been made can seem unstable, most of all where that element is among its competing phases.", "r²SCAN can give a metal moments that are too large, or that the real one lacks, and can choose the wrong order."], "values": {"filled_shells": {"Fe 3d": {"electrons_per_atom": 6.4, "centre_eV": -3.56, "lower_mark_eV": -5.4, "upper_mark_eV": -1.0}, "Ni 3d": {"electrons_per_atom": 8.7, "centre_eV": -2.08, "lower_mark_eV": -4.1, "upper_mark_eV": -0.6}, "Rh 4d": {"electrons_per_atom": 8.3, "centre_eV": -2.91, "lower_mark_eV": -5.3, "upper_mark_eV": -0.7}}, "states_at_the_fermi_level_per_eV_per_atom": 0.8, "mean_states_per_eV_per_atom_in_ranges_from_the_fermi_level": {"−1.5 to 0 eV": 1.32, "−0.3 to 0 eV": 0.91, "0 to 0.3 eV": 0.86, "0 to 1.5 eV": 0.98}, "shares_at_the_fermi_level_percent": {"Rh 4d": 60, "Fe 3d": 16, "Ni 3d": 12, "the rest": 12}, "states_at_the_fermi_level_per_eV_per_atom_of_its_element": {"Fe 3d": 0.43, "Ni 3d": 0.99, "Rh 4d": 0.8}}, "structure": {"cell": {"a": 7.093, "b": 4.289, "c": 9.3, "beta": 111.34}, "sites": [["Fe", "2e", 0.0874, 0.25, 0.2263], ["Fe", "2e", 0.2959, 0.25, 0.0263], ["Fe", "2e", 0.6845, 0.25, 0.6255], ["Ni", "2e", 0.8957, 0.25, 0.4307], ["Rh", "2e", 0.0819, 0.25, 0.7205], ["Rh", "2e", 0.2804, 0.25, 0.5218], ["Rh", "2e", 0.4946, 0.25, 0.3295], ["Rh", "2e", 0.4934, 0.25, 0.8315], ["Rh", "2e", 0.7026, 0.25, 0.1344], ["Rh", "2e", 0.8875, 0.25, 0.9258]], "relaxed_in": "r²SCAN", "starting_structure": "a calculated one from the Alexandria database"}, "ground_state": {"method": "r²SCAN", "program": "our DFT code", "energy_above_hull_meV_per_atom": 69, "magnetic_order": "antiferromagnetic"}, "notes_on_the_results": {"notes": ["Within 1.5 eV of the Fermi level the density of states, per eV and atom and averaged over about 0.1 eV, is highest (1.54) at the lower end of that range. Within 1.5 eV of the Fermi level it is lowest (0.77) at +0.40 eV."]}, "run_times": {"this_property": ["Our DFT code, r²SCAN single point with density of states (40 atoms, 96 k-points, 600-point k-mesh for the density of states, spin-polarised): 8.5 min on 16 vCPUs (AMD EPYC)."]}}